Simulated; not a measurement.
{"formula": "NiP2", "space_group": "C2/c", "property": "relaxed structure and ground state", "method": {"name": "r²SCAN0", "program": "dft", "in_general": "The crystal is relaxed with density functional theory in a plane-wave PAW code, using r²SCAN0, a hybrid of r²SCAN with a quarter of exact exchange, with spin. DFT starts from a learned potential's guess (PET-MAD or PET-OMat) where that lies near the starting structure, and from the starting structure too where the guess goes far. A few collinear magnetic orders are tried wherever a moment survives, and the relaxation keeps the starting symmetry unless such an order lowers it. All this is at 0 K, for perfectly ordered crystals, without zero-point energy, spin–orbit coupling, a Hubbard U or long-range dispersion forces. Here r²SCAN relaxes each crystal first and searches its magnetic orders. r²SCAN0 then relaxes it again on a coarser k-mesh, and its energy is corrected to the usual mesh by the change that r²SCAN shows between the two. In HSE06, where we tested it, that leaves an error of about 2 meV per atom in an insulator, and up to 20 in a metal. Where both functionals give a crystal no moments and a gap of over 0.15 eV, and r²SCAN shows that the coarser mesh displaces its structure, that is corrected in the same way.", "caveats": ["Elemental Ni's magnetic order and energy are in doubt, since its d orbitals have several states. In our tests in HSE06, a ferromagnet of lower symmetry lay 0.05 eV per atom below the cubic one that was compared."]}, "notes": ["Elemental Ni's magnetic order and energy are in doubt, since its d orbitals have several states. In our tests in HSE06, a ferromagnet of lower symmetry lay 0.05 eV per atom below the cubic one that was compared."], "values": {"volume_Å3_per_atom": 14.6, "density_g_per_cm3": 4.57, "formation_energy_eV_per_atom": -0.476, "band_gap_eV": 1.98, "least_direct_gap_eV": 2.33, "magnetic_order": "none"}, "structure": {"cell": {"a": 6.461, "b": 5.552, "c": 5.582, "beta": 118.98}, "sites": [["Ni", "4c", 0.25, 0.25, 0], ["P", "8f", 0.1938, 0.116, 0.3336]], "relaxed_in": "r²SCAN0", "starting_structure": "a measured one from the Crystallography Open Database", "before_relaxation": {"space_group": "C2/c", "cell": {"a": 6.352, "b": 5.604, "c": 5.621, "beta": 119.62}, "sites": [["Ni", "4c", 0.25, 0.25, 0], ["P", "8f", 0.1995, 0.1153, 0.3361]]}}, "measured": ["Measured at an unlisted temperature: a = 6.352 Å, b = 5.604 Å, c = 5.621 Å and β = 119.62° (Kristallografiya 45, 974, 2000; COD 1526196). The relaxed volume is 0.7% larger. In the measured cell, the relaxed fractional coordinates put every atom within 0.04 Å of its measured place."], "notes_on_the_results": {"notes": ["Relaxed NiP₂: space group C2/c, 6 atoms in the primitive cell, 14.60 Å³ per atom, 4.57 g/cm³", "Neighbours: Ni has 4 P at 2.19 Å [NiP₄ square]. P has 2 Ni at 2.19 Å and 2 P at 2.21 Å. The shortest Ni–Ni distance is 3.08 Å.", "Formation energy: −0.476 eV per atom, from fcc Ni (space group Fm-3m, antiferromagnetic in the lowest state that our search found in r²SCAN0, unlike the real metal) and black P (space group Cmce; measured enthalpies start from red P or else from white P, which lies higher).", "Magnetism: no moments. No lower state with moments came from a search in r²SCAN, or from a start with high spins in r²SCAN0.", "r²SCAN had relaxed the crystal to 14.69 Å³ per atom.", "Band gap (r²SCAN0): 1.98 eV, indirect, from a point near k = (0.57, 0.43, −0.55) to a point near k = (0.5, 0, −0.62). The least direct gap is 2.33 eV, at a point near k = (0.5, 0, −0.62). On this structure r²SCAN's gap is 0.50 eV, from a point near k = (0.44, 0.23, −0.41) to a point near k = (0.5, 0, −0.63), and its least direct gap is 0.54 eV. Here k is in the reciprocal axes of the conventional cell."]}, "run_times": {"this_calculation": ["r²SCAN single point, 5 runs (6 atoms): from 5 s (96 k-points, spin-polarised) to 10 s (480 k-points) on 4 vCPUs, summing to 36 s.", "r²SCAN relaxation (6 atoms, 216 k-points, 6 steps): 9 s on 4 vCPUs (AMD EPYC).", "r²SCAN0 single point, 3 runs (6 atoms): from 8 s (100 k-points) to 18 s (175 k-points) on 16 vCPUs, summing to 39 s.", "r²SCAN0 single point (6 atoms, 100 k-points, spin-polarised): 28 s on 16 vCPUs (AMD EPYC).", "r²SCAN0 relaxation (6 atoms, 100 k-points, 5 steps): 27 s on 16 vCPUs (AMD EPYC).", "r²SCAN single point with band energies (6 atoms, 240 k-points, bands at 398 k-points): 5 s on 16 vCPUs (AMD EPYC).", "r²SCAN single point with band energies, 3 runs (6 atoms, 240 k-points): from 7 s (bands at 30 k-points) to 8 s (bands at 45 k-points) on 4 vCPUs (Intel Xeon), summing to 23 s.", "r²SCAN0 single point with band energies (6 atoms, 175 k-points, bands at 8 k-points): 15 s on 16 vCPUs (AMD EPYC).", "Together these used 35 vCPU-minutes."]}}